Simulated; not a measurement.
{"formula": "YPuO4", "space_group": "P4/mmm", "property": "magnetic ground state among collinear orders", "method": {"name": "r²SCAN", "program": "dft", "known_error": "On compounds of Ce, Yb and the actinides in our tests, it told rightly whether a magnet has a net moment or is an antiferromagnet in 29 of 41, and gave moments to 30 of 43 that have no magnetic order."}, "notes": ["The moments are spins alone, and a site's is that within a sphere whose radius is about 0.4 of its atom's shortest bond.", "The values with spin–orbit coupling rest on a further run, with no atom moved and the spins started along c. All the others leave it out. A small change in an actinide's spin doesn't show that the coupling matters little.", "A partly filled 5f shell has several states in r²SCAN, and a calculation can end in one that is up to 0.1 eV per atom above the lowest, with another gap and another ranking of the magnetic orders.", "The moments on plutonium are the spins alone, without the orbital moment, which opposes the spin and is usually as large or larger. The real moments on plutonium, and their order, may be quite different, or they may vanish.", "r²SCAN puts the filled 5f levels of plutonium too high and the empty ones too low, so the real gap may be much wider than r²SCAN's, as it was by 1.5 to 2 eV in our tests of three dioxides."], "caution": "Some of these results are doubtful; see the notes after them.", "structure": {"cell": {"a": 3.746, "c": 5.338}, "sites": [["Y", "1a", 0, 0, 0], ["Pu", "1d", 0.5, 0.5, 0.5], ["O", "4i", 0, 0.5, 0.2621]], "relaxed_in": "r²SCAN", "starting_structure": "a calculated one, made by putting other elements into a structure from the Materials Project or the Crystallography Open Database and relaxing it with the learned potential PET-OMat"}, "values": {"magnetic_order": "ferromagnetic", "kind_of_order_is_decided_in_this_method": false, "net_moment_μB_per_formula_unit": 3.0, "magnetisation_T": 0.47, "site_moments_μB": {"Pu": 2.92, "O": -0.06}, "with_spin_orbit": {"sizes_of_spin_moments_μB": {"Pu": 2.75}, "net_spin_moment_μB_per_formula_unit": 2.86}, "without_it_on_the_same_k_points": {"sizes_of_spin_moments_μB": {"Pu": 2.92}, "net_spin_moment_μB_per_formula_unit": 3.0}, "list_of_orders": [{"order": "parallel spins", "energy_meV_per_magnetic_atom": 0}, {"order": "spins opposed in none of the Pu–Pu pairs at 3.75 Å and all at 5.34 Å", "energy_meV_per_magnetic_atom": 0.2}, {"order": "spins opposed in 1/4 of the Pu–Pu pairs at 3.75 Å and all at 5.34 Å", "energy_meV_per_magnetic_atom": 8.6}, {"order": "spins opposed in half of the Pu–Pu pairs at 3.75 Å and all at 5.34 Å", "energy_meV_per_magnetic_atom": 15.8}, {"order": "spins opposed in all of the Pu–Pu pairs at 3.75 Å and all at 5.34 Å", "energy_meV_per_magnetic_atom": 37}]}, "ground_state": {"method": "r²SCAN", "program": "dft", "energy_above_hull_meV_per_atom": 39}, "notes_on_the_results": {"notes": ["By their coarse meshes of k-points, the list's energies can be several meV off.", "The crystal lies 39 meV per atom above another structure of this formula, one from OQMD in space group R-3m.", "The magnetic order is undecided, since the lowest states are too close to rank with confidence. One of them has opposed spins and no net moment, and the values are for another.", "This is the lowest state found from eight collinear starts. The list's distances and energies, per Pu, are from rougher runs with fewer k-points, on the structure relaxed from parallel spins. With the full k-points, and relaxed only where that promised a gain, the best other state lies 0.2 meV per Pu higher. The gap depends on the order: in r²SCAN and on the same k-points, another state, with opposed spins and no net moment, has a gap that is 0.27 eV wider. The list leaves out further states, from +16.8 up."]}}